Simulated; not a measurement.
{"formula": "Mg2Ta2VO8", "space_group": "C2/c", "property": "phonon spectrum", "method": {"name": "harmonic phonons by finite displacements in r²SCAN+U", "program": "The DFT code for the forces and phonopy 4.13 for the interpolation, with our own scripts for the force constants and sums", "known_error": "In our tests of r²SCAN on magnetic insulators, mostly with a U, the highest optical frequency at Γ, without any longitudinal shift, was typically 1% from the measured one and at worst 35% (17 crystals), and the entropy, which lacks the spins' part, up to 22% too low (4)."}, "notes": ["The force constants are from frozen waves at 6 distinct wavevectors, on a superlattice that is at least 10 Å across.", "The LO–TO splitting is from Born charges and ε∞ found by perturbation theory with PBEsol+U, on the crystal as relaxed in PBEsol+U, with a U of 2.4 eV on V, so the longitudinal modes and the highest frequency are less sure than the rest.", "The optical frequencies at Γ are without the shift of the longitudinal modes.", "The sums over the modes are given whether or not the crystal survives to each temperature, and leave out anharmonicity, thermal expansion and the spins' part.", "An instability between the calculated wavevectors could be missed, as could a weak one to a uniform strain.", "The Debye temperature is that of a Debye spectrum with the same mean frequency, and can lie far from the usual one, which rests on the sound waves.", "The dispersion's lines are in the reciprocal axes of the conventional cell, and run from Γ up to the wave that doubles the primitive cell. A point with * is interpolated, which is least sure for the lowest branches, and can make a real mode imaginary. At ζ = 0 the longitudinal modes have their shift for that direction.", "Wavevectors q are in the reciprocal axes of the conventional cell.", "The values leave out spin–orbit coupling.", "The remaining notes are on the crystal's structure and ground state.", "In our tests on oxides, the gap in r²SCAN with a U missed measured ones by 0.5 eV on average, and was about as often too wide as too narrow.", "r²SCAN+U can choose the wrong magnetic order, or give one to a crystal that really has none."], "caution": "The crystal's structure or ground state is in some doubt; see the notes after the results.", "structure": {"cell": {"a": 19.019, "b": 5.955, "c": 5.157, "beta": 89.65}, "sites": [["Mg", "8f", 0.2279, 0.1419, 0.2462], ["Ta", "8f", 0.1167, 0.3355, 0.7472], ["V", "4e", 0, 0.1418, 0.25], ["O", "8f", 0.0602, 0.1257, 0.5942], ["O", "8f", 0.0717, 0.3897, 0.083], ["O", "8f", 0.1869, 0.397, 0.4563], ["O", "8f", 0.1914, 0.146, 0.8834]], "relaxed_in": "r²SCAN+U (U = 1 eV on V)", "starting_structure": "a calculated one from the Materials Project"}, "values": {"has_imaginary_modes": false, "highest_frequency_cm-1": 849, "optical_frequencies_at_gamma_cm-1": [82, 91, 96, 115, 123, 129, 159, 166, 170, 172, 183, 191, 202, 202, 205, 210, 230, 232, 237, 245, 250, 263, 267, 273, 277, 281, 295, 298, 304, 307, 315, 318, 331, 339, 341, 347, 353, 359, 360, 369, 372, 377, 394, 413, 420, 428, 437, 438, 463, 477, 479, 494, 498, 507, 517, 518, 530, 539, 540, 544, 545, 596, 602, 607, 609, 615, 618, 683, 702, 705, 762, 810, 813, 824, 841], "highest_longitudinal_frequency_at_gamma_cm-1": 847, "frequencies_at_zone_boundary_cm-1": {"q = (1, 0, 0)": [47, 48, 56, 59, 86, 100, 113, 126, 127, 138, 157, 175, 185, 185, 191, 200, 200, 204, 212, 228, 228, 243, 245, 257, 264, 267, 276, 283, 284, 291, 297, 298, 319, 325, 334, 334, 334, 339, 350, 356, 360, 366, 368, 370, 385, 393, 415, 422, 427, 428, 462, 464, 480, 493, 494, 512, 513, 519, 522, 529, 533, 545, 548, 577, 589, 604, 605, 611, 614, 628, 696, 710, 762, 794, 810, 812, 833, 841], "q = (1/2, 1/2, 0)": [68, 72, 83, 85, 90, 112, 126, 128, 130, 137, 153, 171, 183, 199, 204, 216, 223, 226, 228, 232, 232, 242, 246, 257, 259, 266, 266, 275, 278, 284, 291, 292, 302, 311, 321, 325, 342, 348, 357, 364, 373, 374, 379, 386, 398, 400, 409, 413, 416, 417, 437, 438, 465, 470, 501, 506, 509, 517, 524, 526, 535, 544, 554, 556, 602, 604, 607, 617, 654, 673, 680, 688, 725, 758, 799, 837, 842, 844], "q = (0, 0, 1/2)": [75, 75, 93, 93, 102, 102, 123, 123, 145, 145, 153, 153, 176, 176, 204, 204, 216, 216, 220, 220, 240, 240, 243, 243, 268, 268, 272, 272, 277, 277, 287, 287, 306, 306, 329, 329, 341, 341, 349, 349, 370, 370, 373, 373, 390, 390, 403, 403, 431, 431, 447, 447, 467, 467, 509, 509, 520, 520, 535, 535, 541, 541, 558, 558, 605, 605, 622, 622, 654, 654, 716, 716, 722, 722, 815, 815, 833, 833], "q = (1, 0, 1/2)": [76, 76, 97, 97, 99, 99, 122, 122, 138, 138, 160, 160, 186, 186, 194, 194, 213, 213, 223, 223, 226, 226, 254, 254, 268, 268, 278, 278, 281, 281, 292, 292, 304, 304, 312, 312, 338, 338, 362, 362, 367, 367, 378, 378, 382, 382, 404, 404, 430, 430, 448, 448, 467, 467, 509, 509, 520, 520, 533, 533, 537, 537, 570, 570, 595, 595, 618, 618, 672, 672, 696, 696, 727, 727, 815, 815, 835, 835], "q = (1/2, 1/2, 1/2)": [89, 89, 98, 99, 109, 115, 118, 121, 142, 157, 157, 166, 183, 186, 202, 203, 212, 215, 230, 236, 237, 239, 241, 243, 250, 257, 270, 275, 282, 291, 297, 299, 311, 319, 327, 328, 338, 342, 358, 360, 360, 368, 377, 382, 392, 393, 396, 398, 409, 411, 438, 440, 461, 462, 498, 502, 520, 524, 542, 545, 548, 548, 557, 569, 572, 585, 636, 646, 649, 663, 704, 706, 718, 722, 813, 818, 834, 836]}, "dispersion_cm-1": {"(ζ, 0, 0)": {"ζ = 0": [0, 0, 0, 82, 91, 96, 115, 124, 129, 159, 166, 171, 172, 183, 191, 202, 203, 206, 210, 230, 232, 237, 245, 261, 263, 267, 277, 277, 281, 295, 298, 304, 314, 318, 331, 336, 339, 341, 347, 353, 359, 365, 372, 372, 377, 394, 413, 420, 428, 437, 462, 463, 477, 494, 495, 507, 515, 517, 521, 530, 539, 544, 545, 570, 596, 602, 607, 609, 615, 625, 702, 705, 762, 786, 810, 813, 830, 841], "ζ = 1/2*": [26, 27, 50, 72, 77, 99, 121, 125, 132, 142, 159, 174, 180, 185, 192, 199, 200, 207, 210, 230, 230, 238, 247, 259, 265, 266, 276, 282, 283, 289, 298, 302, 317, 321, 331, 335, 339, 339, 348, 355, 359, 365, 370, 371, 381, 394, 413, 421, 428, 432, 462, 464, 479, 494, 494, 510, 514, 518, 521, 529, 536, 545, 546, 573, 592, 604, 607, 609, 615, 626, 698, 709, 762, 790, 810, 813, 831, 841], "ζ = 1": [47, 48, 56, 59, 86, 100, 113, 126, 127, 138, 157, 175, 185, 185, 191, 200, 200, 204, 212, 228, 228, 243, 245, 257, 264, 267, 276, 283, 284, 291, 297, 298, 319, 325, 334, 334, 334, 339, 350, 356, 360, 366, 368, 370, 385, 393, 415, 422, 427, 428, 462, 464, 480, 493, 494, 512, 513, 519, 522, 529, 533, 545, 548, 577, 589, 604, 605, 611, 614, 628, 696, 710, 762, 794, 810, 812, 833, 841]}, "(0, ζ, 0)": {"ζ = 0": [0, 0, 0, 82, 91, 97, 115, 123, 129, 159, 167, 170, 172, 183, 191, 202, 203, 205, 210, 231, 232, 237, 250, 252, 263, 268, 273, 277, 281, 295, 298, 307, 312, 315, 318, 332, 339, 341, 347, 353, 359, 359, 369, 377, 383, 402, 413, 420, 428, 438, 460, 463, 477, 479, 498, 507, 514, 517, 518, 530, 540, 544, 545, 560, 596, 607, 608, 609, 618, 667, 683, 702, 726, 762, 813, 824, 841, 847], "ζ = 1/2*": [65, 75, 82, 84, 90, 113, 127, 128, 129, 136, 153, 171, 182, 199, 206, 215, 222, 224, 228, 231, 237, 242, 249, 251, 262, 265, 268, 274, 279, 282, 290, 292, 305, 310, 322, 324, 344, 347, 358, 363, 371, 376, 378, 386, 396, 401, 409, 412, 416, 417, 437, 438, 463, 473, 501, 506, 508, 517, 523, 527, 535, 544, 554, 557, 601, 604, 607, 618, 655, 675, 677, 688, 726, 758, 799, 838, 839, 845], "ζ = 1": [47, 48, 56, 59, 86, 100, 113, 126, 127, 138, 157, 175, 185, 185, 191, 200, 200, 204, 212, 228, 228, 243, 245, 257, 264, 267, 276, 283, 284, 291, 297, 298, 319, 325, 334, 334, 334, 339, 350, 356, 360, 366, 368, 370, 385, 393, 415, 422, 427, 428, 462, 464, 480, 493, 494, 512, 513, 519, 522, 529, 533, 545, 548, 577, 589, 604, 605, 611, 614, 628, 696, 710, 762, 794, 810, 812, 833, 841]}, "(0, 0, ζ)": {"ζ = 0": [0, 0, 0, 82, 91, 96, 115, 124, 129, 159, 166, 171, 172, 188, 191, 202, 203, 209, 210, 230, 232, 237, 245, 257, 263, 267, 277, 281, 285, 295, 298, 304, 307, 318, 331, 337, 339, 341, 347, 353, 359, 369, 372, 377, 384, 394, 413, 420, 428, 437, 439, 463, 477, 494, 498, 505, 507, 517, 530, 539, 539, 544, 545, 596, 596, 602, 607, 609, 615, 639, 702, 705, 731, 762, 810, 813, 835, 841], "ζ = 1/4*": [43, 51, 85, 90, 92, 112, 114, 129, 139, 145, 162, 165, 174, 181, 188, 195, 207, 214, 222, 225, 232, 236, 251, 260, 261, 267, 270, 277, 288, 289, 293, 300, 307, 312, 322, 323, 331, 333, 350, 356, 356, 362, 379, 387, 391, 397, 419, 420, 424, 439, 444, 446, 459, 483, 504, 510, 515, 519, 532, 536, 538, 541, 549, 573, 601, 607, 609, 625, 636, 646, 704, 709, 726, 750, 812, 819, 821, 844], "ζ = 1/2": [75, 75, 93, 93, 102, 102, 123, 123, 145, 145, 153, 153, 176, 176, 204, 204, 216, 216, 220, 220, 240, 240, 243, 243, 268, 268, 272, 272, 277, 277, 287, 287, 306, 306, 329, 329, 341, 341, 349, 349, 370, 370, 373, 373, 390, 390, 403, 403, 431, 431, 447, 447, 467, 467, 509, 509, 520, 520, 535, 535, 541, 541, 558, 558, 605, 605, 622, 622, 654, 654, 716, 716, 722, 722, 815, 815, 833, 833]}}, "density_of_states": {"bin_width_cm-1": 50, "percent_of_modes": [0, 6, 6, 7, 10, 11, 9, 10, 7, 4, 9, 4, 4, 3, 3, 1, 5]}, "mean_frequency_cm-1": 383, "mean_frequency_by_element_cm-1": {"Mg": 332, "Ta": 181, "V": 247, "O": 463}, "debye_temperature_of_the_mean_frequency_K": 735, "widest_gap_cm-1": 0, "zero_point_energy_meV_per_atom": 71.2, "vibrational_free_energy_meV_per_atom": {"50 K": 71, "100 K": 70, "200 K": 62, "298 K": 48, "600 K": -32, "1000 K": -193}, "vibrational_entropy_J_per_K_mol_atoms": {"50 K": 0.9, "100 K": 3.8, "200 K": 11.0, "298 K": 17.6, "600 K": 32.3, "1000 K": 44.4}, "isochoric_heat_capacity_J_per_K_mol_atoms": {"50 K": 2.2, "100 K": 6.7, "200 K": 14.3, "298 K": 18.5, "600 K": 22.9, "1000 K": 24.2}, "isochoric_specific_heat_at_298_K_J_per_g_K": 0.408, "mean_on_site_force_constant_N_per_m": {"Mg": 180, "Ta": 581, "V": 204, "O": 236}, "rms_displacement_along_one_axis_at_298_K_Å": {"Mg": 0.076, "Ta": 0.06, "V": 0.067, "O": 0.077}, "rms_displacement_along_one_axis_at_0_K_Å": {"Mg": 0.05, "Ta": 0.028, "V": 0.04, "O": 0.054}, "rms_displacement_by_axis_at_298_K_Å": {"Mg": {"a": 0.087, "b": 0.071, "c": 0.07}, "Ta": {"a": 0.061, "b": 0.061, "c": 0.058}, "V": {"a": 0.067, "b": 0.067, "c": 0.067}, "O": {"a": 0.079, "b": 0.076, "c": 0.075}}}, "ground_state": {"method": "r²SCAN+U", "program": "dft", "energy_above_hull_meV_per_atom": 12, "magnetic_order": "antiferromagnetic"}, "notes_on_the_results": {"notes": ["The zone's boundary is listed only where a wave doubles the cell. The softest mode there has 69% of its kinetic energy on Ta, 17% on O and 12% on V, and moves the atoms mostly along c.", "The spectrum has no gap wider than 6 cm⁻¹.", "The forces are those of its calculated antiferromagnetic order at 0 K.", "The remaining notes are on the crystal's structure and ground state.", "The lowest calculated mixture of competing phases rests on the fitted energy of V, with which that metal's compounds are usually off by 0.1 eV for each of its atoms, and seldom by over 0.3. Alloys and other metal-rich compounds of V are left out in r²SCAN+U, and one of them might lower the mixture."]}, "run_times": {"this_property": ["r²SCAN+U single point, 181 runs (spin-polarised): from 32 s (26 atoms, 96 k-points) to 4.8 min (52 atoms, 48 k-points) on 16 vCPUs, summing to 6.6 h.", "PBEsol+U single point (26 atoms, 36 k-points, spin-polarised): 27 s on 4 vCPUs (AMD EPYC).", "PBEsol+U single point (26 atoms, 128 k-points, spin-polarised): 26 s on 16 vCPUs (AMD EPYC).", "PBEsol+U relaxation (26 atoms, 36 k-points, spin-polarised, 6 steps): 19 s on 16 vCPUs (AMD EPYC).", "PBEsol+U single point with band energies, 2 runs (26 atoms, 128 k-points, spin-polarised): 37 s (bands at 45 k-points) and 40 s (bands at 61 k-points) on 16 vCPUs (AMD EPYC).", "PBEsol+U DFPT permittivity and Born charges with their ground state (26 atoms, 48 k-points, further k-points of its own for the field's response, spin-polarised): 71 s on 16 vCPUs (Intel Xeon).", "phonopy, phonon spectrum and thermal properties from given force constants (26 atoms): 11 s on 4 vCPUs (AMD EPYC).", "phonopy, phonon density of states from given force constants (26 atoms): 5 s on 4 vCPUs (AMD EPYC).", "phonopy, phonon dispersion from given force constants (26 atoms): 2 s on 4 vCPUs (AMD EPYC).", "Together these used 106 vCPU-hours."]}}